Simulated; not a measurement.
{"formula": "Cu2TiSe3", "space_group": "C2/m", "property": "point defect", "of": {"defect": "Se vacancy", "site": ["Se", "4i", 0.4172, 0, 0.6409]}, "method": {"name": "r²SCAN supercell at one k-point, searched from several starting structures in PBEsol, corrected for its size, and set against HSE06's band edges", "program": "VASP 6.6.1, with our DFT code for the band edges and the permittivity, and pydefect 0.10.1 for the correction", "known_error": "Seven anion vacancies' levels were 0.6 eV from measured ones on average; formation energies were 0.5 eV off for Schottky and Frenkel pairs, nearly all in halides, and a like calculation of neutral oxygen vacancies was 0.8 eV off."}, "notes": ["Charges from +2 to −2 were calculated, in a supercell of 48 atoms whose images lie 10.1 Å apart. There, at one mean-value k-point, away from Γ, VASP relaxed twelve defect structures with PBEsol, and then, with r²SCAN, the best at each charge that the defect held. A relaxation stops, often at its first step in the second functional, once it is predicted to gain under 4 meV more in the first or 8 meV in the second, and that gain is counted. One that runs out of steps may have up to 50 meV left. The size correction (after Kumagai and Oba) uses a static permittivity of 12 to 31 by axis, from our DFT code's perturbation theory with r²SCAN. That functional gives this crystal a direct gap of only 0.47 eV, so the permittivity is a rough one, from a coarse k-mesh that avoids the points of high symmetry. Of three sites it is on the one that is lowest at a charge of +2, by 0.12 and 0.41 eV in PBEsol. Its other charges were started only there, and on another site its levels may differ.", "The remaining notes are on the crystal's structure and ground state.", "r²SCAN puts Cu's and Ag's filled d levels too high, so such a compound's gap is typically 0.6 to 1.1 eV too narrow, and can close."], "structure": {"cell": {"a": 18.724, "b": 3.758, "c": 6.691, "beta": 95.09}, "sites": [["Cu", "4i", 0.0418, 0, 0.1635], ["Cu", "4i", 0.2898, 0, 0.5626], ["Ti", "4i", 0.3532, 0, 0.9427], ["Se", "4i", 0.0901, 0, 0.8431], ["Se", "4i", 0.2448, 0, 0.2107], ["Se", "4i", 0.4172, 0, 0.6409]], "relaxed_in": "r²SCAN", "starting_structure": "a calculated one, made by putting other elements into a structure from the Materials Project or the Crystallography Open Database and relaxing it with the learned potential PET-OMat"}, "values": {"host_band_gap_eV": 0.84, "stable_charges": [2, 1, 0, -1], "transition_levels": [{"charges": "+2/+1", "above_valence_band_eV": 0.4, "below_conduction_band_eV": 0.44}, {"charges": "+1/0", "above_valence_band_eV": 0.65, "below_conduction_band_eV": 0.19}, {"charges": "0/-1", "above_valence_band_eV": 0.76, "below_conduction_band_eV": 0.08}], "formation_energy_with_fermi_level_at_valence_band_top_eV": {"+2": 1.35, "+1": 1.75, "0": 2.4, "-1": 3.16}, "formation_energy_with_fermi_level_in_mid_gap_eV": 2.17, "growth_for_these_energies": {"favours_the_defect": "most", "chemical_potentials_from_elements_at_0_K_eV": {"Se": -0.69}, "in_equilibrium_with": ["elemental Cu", "solid TiSe₂ from the Materials Project"]}, "opposite_growth": {"chemical_potentials_from_elements_at_0_K_eV": {"Se": -0.4}, "in_equilibrium_with": ["solid TiSe₂ from the Materials Project", "solid Cu₃TiSe₄ from OQMD"], "adds_to_formation_energy_eV": 0.29}, "unpaired_electrons": {"+2": 0, "+1": 1, "0": 0, "-1": 1}, "capture_of_a_carrier": {"charge_before": 2, "captures": "electron", "zero_phonon_line_eV": 0.44, "relaxation_energy_eV": 0.14, "mean_phonon_energy_meV": 18, "huang_rhys_factor": 7.6, "classical_barrier_to_nonradiative_capture_eV": 0.17, "emission_peak_if_radiative_eV": 0.3, "emission_width_at_300_K_eV": 0.2}}, "ground_state": {"method": "r²SCAN", "program": "our DFT code", "energy_above_hull_meV_per_atom": 0, "magnetic_order": "none"}, "notes_on_the_results": {"notes": ["Aligned by the mean electrostatic potential, HSE06's valence-band top lies 0.35 eV below r²SCAN's, and its conduction-band bottom 0.16 eV above r²SCAN's, whose gap is 0.33 eV with the supercell's settings. Unless it is said below, a deep level stays put while those edges move, so its depth changes by that edge's shift.", "At a charge of +2, its 3 nearest Cu (at first 2.38 Å away) move about 0.4 Å outwards, and its nearest Ti (at first 2.44 Å away) moves about 0.55 Å outwards. At a charge of +1, with one unpaired electron and 79% of the atoms' spin on one Ti, its 3 nearest Cu (at first 2.38 Å away) move about 0.4 Å outwards, and its nearest Ti (at first 2.44 Å away) moves about 0.4 Å outwards. At a charge of 0, its 3 nearest Cu (at first 2.38 Å away) move about 0.75 Å inwards, and its nearest Ti (at first 2.44 Å away) moves about 0.4 Å outwards. At a charge of −1, with one unpaired electron and 64% of the atoms' spin on three Ti, its 3 nearest Cu (at first 2.38 Å away) move about 0.75 Å inwards, and its nearest Ti (at first 2.44 Å away) moves about 0.4 Å outwards.", "At a charge of +2 the defect can capture an electron from the conduction-band bottom, which frees 0.44 eV. The atoms then move, by 2.6 amu^½ Å in mass-weighted distance, and give 0.14 eV to phonons, so the emission peaks at 0.30 eV. By the forces that set off that motion, the phonons' mean energy is 18 meV, and so the Huang–Rhys factor is 7.6. That makes the band 0.12 eV wide at half its height in the cold, and 0.20 eV at 300 K. The two states' parabolas cross 0.17 eV up, which is the classical barrier to capture without light. Any error in HSE06's gap passes into these energies. Stiff modes rule the phonons' mean energy, so the Huang–Rhys factor is a lower bound. In our tests in GaN, this method's emission peaks were 0.15 to 0.9 eV too low.", "The level (0/−1) lies inside r²SCAN's own conduction band, and would leave the gap if it moved with that edge to HSE06's. The level (0/−1) lies so near the conduction-band bottom that the charge −1 may not be stable. The charge 0 is stable by only 0.06 eV, which is within this method's error, so it may not be stable at all."]}, "run_times": {"this_property": ["Our DFT code, r²SCAN single point (12 atoms, 36 k-points): 9 s on 4 vCPUs (Intel Xeon).", "Our DFT code, HSE06 single point with band energies (12 atoms, 80 k-points, bands at 4 k-points): 4.3 min on 16 vCPUs (AMD EPYC).", "Our DFT code, HSE06 single point (12 atoms, 80 k-points): 3.1 min on 16 vCPUs (AMD EPYC).", "Our DFT code, r²SCAN single point with band energies (12 atoms, 135 k-points, bands at 4 k-points): 23 s on 4 vCPUs (Intel Xeon).", "Our DFT code, r²SCAN DFPT permittivity and Born charges with their ground state (12 atoms, 36 k-points): 3.6 min on 16 vCPUs (AMD EPYC).", "Our DFT code, r²SCAN DFPT Γ-point phonons with their ground state (12 atoms, 36 k-points): 16 min on 16 vCPUs (AMD EPYC).", "pydefect, finite-size charge corrections, 15 runs: 2 to 3 s each on 4 vCPUs (AMD EPYC), summing to 38 s.", "Its runs, timed or not, include those on the perfect crystal, and any on an element, but not those behind its hull of competing phases."]}}